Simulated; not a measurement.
{"formula": "Mg2SeS", "space_group": "P3m1", "property": "point defect", "of": {"defect": "S vacancy"}, "method": {"name": "r²SCAN supercell at one k-point, searched from several starting structures in PBEsol, corrected for its size, and set against HSE06's band edges", "program": "VASP 6.6.1, with our DFT code for the band edges and the permittivity, and pydefect 0.10.1 for the correction", "known_error": "Seven anion vacancies' levels were 0.6 eV from measured ones on average; formation energies were 0.5 eV off for Schottky and Frenkel pairs, nearly all in halides, and a like calculation of neutral oxygen vacancies was 0.8 eV off."}, "notes": ["Charges from +2 to −2 were calculated, in a supercell of 48 atoms whose images lie 10.6 Å apart. There, at one mean-value k-point, away from Γ, VASP relaxed 14 defect structures with PBEsol, and then, with r²SCAN, the best at each charge that the defect held. A relaxation stops, often at its first step in the second functional, once it is predicted to gain under 4 meV more in the first or 8 meV in the second, and that gain is counted. One that runs out of steps may have up to 50 meV left. The size correction (after Kumagai and Oba) uses a static permittivity of 6.4 to 7.0 by axis.", "Aligned by the mean electrostatic potential, HSE06's valence-band top lies 0.37 eV below r²SCAN's, and its conduction-band bottom 0.04 eV below r²SCAN's, whose gap is 3.52 eV with the supercell's settings. Unless it is said below, a deep level stays put while those edges move, so its depth changes by that edge's shift.", "The remaining notes are on the crystal's structure and ground state.", "The gap in r²SCAN is typically 20 to 30% too narrow, by our tests."], "caution": "Some of these results are doubtful; see the notes after them.", "structure": {"cell": {"a": 4.123, "c": 6.64}, "sites": [["Mg", "1a", 0, 0, 0], ["Mg", "1b", "1/3", "2/3", 0.4769], ["Se", "1a", 0, 0, 0.6111], ["S", "1b", "1/3", "2/3", 0.1073]], "relaxed_in": "r²SCAN", "starting_structure": "a calculated one from the Open Quantum Materials Database"}, "values": {"host_band_gap_eV": 3.86, "stable_charges": [2, 0], "transition_levels": [{"charges": "+2/0", "above_valence_band_eV": 2.15, "below_conduction_band_eV": 1.71}], "formation_energy_with_fermi_level_at_valence_band_top_eV": {"+2": -2.81, "+1": -0.55, "0": 1.49, "-1": 5.43, "-2": 10.0}, "formation_energy_with_fermi_level_in_mid_gap_eV": 1.04, "growth_for_these_energies": {"favours_the_defect": "most", "chemical_potentials_from_elements_at_0_K_eV": {"S": -3.35}, "in_equilibrium_with": ["the phases into which the crystal would decompose, in its place", "elemental Mg", "solid MgS from the Materials Project"]}, "opposite_growth": {"chemical_potentials_from_elements_at_0_K_eV": {"S": -0.44}, "in_equilibrium_with": ["the phases into which the crystal would decompose, in its place", "solid MgS from the Materials Project", "solid MgSe from the Materials Project", "solid MgSe₂ from the Materials Project"], "adds_to_formation_energy_eV": 2.91}, "capture_of_a_carrier": {"charge_before": 0, "captures": "hole", "zero_phonon_line_eV": 2.04, "relaxation_energy_eV": 1.07, "mean_phonon_energy_meV": null, "huang_rhys_factor": null, "classical_barrier_to_nonradiative_capture_eV": null, "emission_peak_if_radiative_eV": 0.97, "emission_width_at_300_K_eV": 0.58}}, "ground_state": {"method": "r²SCAN", "program": "our DFT code", "energy_above_hull_meV_per_atom": 21, "magnetic_order": "none"}, "notes_on_the_results": {"notes": ["The level (+2/0) takes more than one electron at once (negative U), and there the charge +1 lies 0.11 eV higher. No negative state was found to be stable in the gap (though the crossing (0/−1) lies only 0.09 eV inside the conduction band).", "At a charge of +2, one Mg atom nearby moves 1.3 Å away from the site, and then has 3 Se at 2.49 Å and 1 S at 2.76 Å, while 3 other Mg atoms move 0.7 Å away from the site. At a charge of 0, its 4 nearest Mg (at first 2.45 to 2.48 Å away) move by 0.1 to 0.4 Å inwards.", "These energies put the crystal 21 meV per atom above its competing phases of other formulas, which is within the functional's error, so it is taken as level with them, which narrows the chemical potentials' range or fixes them.", "At a charge of 0 the defect can capture a hole from the valence-band top, which frees 2.04 eV. The atoms then rearrange, by 8.9 amu^½ Å in mass-weighted distance, and give 1.07 eV to phonons, so the emission peaks at 0.97 eV. Of that relaxation, 0.24 eV is the correction for the cell's size, mostly for the ions' polarisation beyond it. The motion and its forces are only those within the cell. An atom moves by 1.5 Å or more, so that distance is too long if a like site lies nearer. By the forces that set off that motion, the phonons' mean energy is 29 meV, and so the Huang–Rhys factor is 37. That makes the band 0.41 eV wide at half its height in the cold, and 0.58 eV at 300 K. The two states' parabolas cross 0.22 eV up, which is the classical barrier to capture without light. Any error in HSE06's gap passes into these energies. This capture is at the level (+1/0), 2.04 eV above the valence-band top and 1.82 eV below the conduction-band bottom. That isn't among the levels above, since the state at a charge of +1 misses being stable by 0.11 eV where it comes nearest. In that state, with one unpaired electron and 59% of the atoms' spin on three Mg and three Se, one Mg atom nearby moves 1.2 Å away from the site, and then has 3 Se at 2.49 Å and 1 S at 2.80 Å. One pair of parabolas doesn't describe so long a move, so the phonons' energy, the Huang–Rhys factor and the barrier can't be trusted. In our tests in GaN, this method's emission peaks were 0.15 to 0.9 eV too low.", "With the Fermi level less than 1.41 eV above the valence-band top its energy is below zero, so it would form until it had pushed the Fermi level back.", "Only the nearest neighbours are listed, so longer bonds may be left out. HSE06 often makes so wide a gap too narrow, by a few tenths of an eV or, in the widest, by over 2 eV, so levels may lie further from one edge or both than is given, and one just inside the true gap may be missed. The edges' error also passes into the formation energies of charged states, and of those with a shallow or localised carrier."]}, "run_times": {"this_property": ["Our DFT code, r²SCAN single point (4 atoms, 144 k-points): 3 s on 4 vCPUs (AMD EPYC).", "Our DFT code, HSE06 single point with band energies (4 atoms, 75 k-points, bands at 1 k-point): 10 s on 16 vCPUs (AMD EPYC).", "Our DFT code, r²SCAN single point with band energies (4 atoms, 240 k-points, bands at 4 k-points): 6 s on 4 vCPUs (AMD EPYC).", "Our DFT code, r²SCAN DFPT Γ-point phonons, permittivity and Born charges with their ground state (4 atoms, 144 k-points, further k-points of its own for the field's response): 18 s on 4 vCPUs (AMD EPYC).", "pydefect, finite-size charge corrections, 16 runs: 2 to 3 s each on 4 vCPUs, summing to 42 s.", "Its runs, timed or not, include those on the perfect crystal, and any on an element, but not those behind its hull of competing phases."]}}